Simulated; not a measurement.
{"formula": "Y2ZnSe4", "space_group": "Fd-3m", "property": "point defect", "of": {"defect": "V on Zn's site"}, "method": {"name": "HSE06 supercell at one k-point, with the atoms held where r²SCAN+rVV10 left them after a search in PBEsol, and corrected for its size", "program": "VASP 6.6.1, with our DFT code for the band gap and the permittivities, and pydefect 0.10.1 for the correction", "known_error": "Twelve levels of V to Ni in five semiconductors, none an oxide or halide, lay 0.2 eV too near the valence band on average and up to 0.75."}, "notes": ["Charges from +3 to −1 were calculated, in a supercell of 56 atoms whose images lie 11.4 Å apart. There, at one mean-value k-point, away from Γ, VASP relaxed 27 defect structures with PBEsol, and then, with r²SCAN+rVV10, the best at each charge that the defect held. A relaxation stops, often at its first step in the second functional, once it is predicted to gain under 4 meV more in the first or 8 meV in the second, and that gain is counted. One that runs out of steps may have up to 50 meV left. The size correction (after Kumagai and Oba) uses a static permittivity of 14.6.", "VASP then ran HSE06 on four of the defect's structures and on the perfect cell, with the atoms held. Those are the states that were stable in r²SCAN or might become so, with any other spin that lay lowest in PBEsol but that neither of the two could hold, and the hybrid hasn't tested any other charge. The valence-band top is the perfect cell's highest level, moved by r²SCAN's step from its k-point to the true top, and the gap of 1.1 eV is HSE06's by our DFT code.", "Where V has a partly filled d or f shell, its levels are less sure, since its structures and spins come from semilocal functionals, and a hybrid too can misplace such a shell.", "Only the nearest neighbours are listed, so longer bonds may be left out.", "The remaining notes are on the crystal's structure and ground state.", "A real form can lie above another if it is made at high pressure or temperature. DFT can also misrank two forms, as r²SCAN puts rutile above anatase, and hcp Co above bcc."], "caution": "Some of these results are doubtful; see the notes after them.", "structure": {"origin_choice": 2, "cell": {"a": 11.412}, "sites": [["Y", "16c", 0, 0, 0], ["Zn", "8b", 0.375, 0.375, 0.375], ["Se", "32e", 0.2492, 0.2492, 0.2492]], "relaxed_in": "r²SCAN+rVV10", "starting_structure": "a calculated one from the Materials Project"}, "values": {"host_band_gap_eV": 1.06, "stable_charges": [1, 0], "transition_levels": [{"charges": "+1/0", "above_valence_band_eV": null, "below_conduction_band_eV": null}]}, "ground_state": {"method": "r²SCAN+rVV10", "program": "our DFT code", "energy_above_hull_meV_per_atom": 47, "magnetic_order": "none"}, "notes_on_the_results": {"notes": ["A carrier that is widely spread in r²SCAN isn't shown to be localised in the hybrid. In so small a cell its exchange with itself and the size correction then make its level too deep, so that isn't settled.", "As the Fermi level rises through the gap, the defect's charge goes from +1 to 0. (+1/0) isn't settled, and came out 0.97 eV above the valence-band top and 0.09 eV below the conduction-band bottom. No negative state was found to be stable in the gap.", "Counting from the valence-band top, the study from r²SCAN+rVV10's energies, in the same gap, has (+1/0) not settled.", "At a charge of +1, with two unpaired electrons and 92% of the atoms' spin on one V, it has 4 Se at 2.47 Å, where Zn had 4 Se at 2.49 Å. At a charge of 0, with three unpaired electrons and 94% of the atoms' spin on one V, it has 4 Se at 2.54 Å, where Zn had 4 Se at 2.49 Å.", "The remaining notes are on the crystal's structure and ground state.", "Another structure of this formula, one built by analogy with a form of Y₂ZnS₄, in space group Pnma, lies 24 meV per atom below the crystal.", "At its size, the gap in r²SCAN+rVV10 is typically 20 to 40% too narrow, by our tests, and can be under half the real one."]}, "run_times": {"this_property": ["Our DFT code, r²SCAN single point, 2 runs (14 atoms): 7 s (3×3×3 k-mesh) and 12 s (5×5×5 k-mesh) on 4 vCPUs (AMD EPYC).", "Our DFT code, r²SCAN single point with band energies, 2 runs (14 atoms, 4×4×4 k-mesh): 11 s (bands at 2 k-points) and 21 s (bands at 32 k-points) on 4 vCPUs (AMD EPYC).", "Our DFT code, HSE06 single point (14 atoms, 4×4×4 k-mesh): 40 s on 16 vCPUs (Intel Xeon).", "Our DFT code, r²SCAN single point with band energies (14 atoms, 4×4×4 k-mesh, bands at 4 k-points): 13 s on 4 vCPUs (Intel Xeon).", "Our DFT code, r²SCAN DFPT Γ-point phonons, permittivity and Born charges with their ground state (14 atoms, 5×5×5 k-mesh, 7×7×7 k-mesh for the density and further k-points of its own for the field's response): 74 s on 16 vCPUs (AMD EPYC).", "pydefect, finite-size charge corrections, 29 runs: 2 to 3 s each on 4 vCPUs, summing to 64 s.", "Its runs, timed or not, include those on the perfect crystal, and the semilocal search for the defect's structures."]}}